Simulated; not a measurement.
{"formula": "TaNiRhCu", "space_group": "I-4m2", "property": "Bader charges", "method": {"name": "r²SCAN, with Bader's analysis of the density", "program": "our DFT code", "known_error": "In our tests on over 100 crystals, our DFT code's and VASP's mean charges of an element differed by 0.01 e in the median, and by about 0.3 e at most, in perchlorates, where our DFT code's match a calculation with all the electrons."}, "notes": ["A Bader charge is not an oxidation state: in a salt it's usually smaller, and in an alloy it also counts how the atoms share the space.", "Our own script averages the atoms' charges, and gives any maximum of the density on a bond between two like atoms of a non-metal or metalloid to those atoms.", "Electrons between the atoms, as in an electride, count as an atom's unless the density has a maximum there.", "The values leave out spin–orbit coupling."], "structure": {"cell": {"a": 3.812, "c": 7.296}, "sites": [["Ta", "2a", 0, 0, 0], ["Ni", "2c", 0, 0.5, 0.25], ["Rh", "2d", 0, 0.5, 0.75], ["Cu", "2b", 0, 0, 0.5]], "relaxed_in": "r²SCAN", "starting_structure": "a calculated one from the Alexandria database"}, "values": {"mean_charges_e": {"Ta": 1.42, "Ni": -0.35, "Rh": -0.88, "Cu": -0.18}, "mean_basin_volumes_Å3": {"Ta": 12.8, "Ni": 12.2, "Rh": 16.4, "Cu": 11.6}}, "ground_state": {"method": "r²SCAN", "program": "our DFT code", "energy_above_hull_meV_per_atom": 4, "magnetic_order": "none"}, "run_times": {"this_property": ["Our DFT code, r²SCAN single point with Bader charges (4 atoms, 3,888 k-points): 43 s on 4 vCPUs (AMD EPYC)."]}}